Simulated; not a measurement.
{"formula": "La2PbSe", "space_group": "I4_1/amd", "property": "optical response and colour of a metal", "method": {"name": "r²SCAN+rVV10", "program": "dft", "known_error": "In our tests on 21 metals, its reflectance near 633 nm missed the measured one by 4 percentage points in the median, but by 19 to 28 in copper, TiN and AuAl₂, and in an earlier test by 38 in VN."}, "notes": ["The spectrum is that of independent particles, without local fields or spin–orbit coupling. The free electrons' damping isn't calculated, but taken as 0.1 eV. The transitions between bands are smeared by 0.1 eV, and their lifetimes, which would smooth peaks and dips, are left out.", "A reflectance is a flat surface's at normal incidence, and the colour is that of its mirror reflection in daylight. They and ε are means over polarisations. The film is free-standing and has that mean ε, and the sunlight is AM1.5G. The sphere is far smaller than the wavelength, and a value for a range is a mean over photon energy.", "r²SCAN+rVV10 misplaces the f levels of La, so the transitions from or to them are unreliable.", "The lowest plasmon is taken as the first energy at which ε₁ rises through zero with an ε₂ under 2, or under 5 if that zero is sharp. The strongest peak of energy loss can lie far higher. Over 8 eV ε₁ often grazes zero, so the plasmon can be many eV wide, and another zero could have counted. Its energy hasn't been tested against measurement."], "structure": {"origin_choice": 2, "cell": {"a": 6.372, "c": 12.726}, "sites": [["La", "8e", 0, 0.25, 0.1303], ["Pb", "4a", 0, 0.75, 0.125], ["Se", "4b", 0, 0.25, 0.375]], "relaxed_in": "r²SCAN+rVV10", "starting_structure": "a calculated one from the Alexandria database"}, "values": {"unscreened_plasma_energy_of_free_electrons_eV": 1.56, "polarisation_of_plasmon_and_onset": "none, as they are those of the mean ε", "lowest_plasmon_eV": 10.85, "interband_onset_eV": null, "reflectance_percent": {"450 nm": 34, "550 nm": 36, "633 nm": 34, "650 nm": 34}, "permittivity_at_633_nm": {"ε1": 4.9, "ε2": 9.1}, "interband_ε2": {"0.5 eV": 25, "0.75 eV": 21, "1 eV": 17, "1.25 eV": 15, "1.5 eV": 13, "2 eV": 9.1, "3 eV": 8.4, "5 eV": 8.3}, "colour_CIELAB": {"L*": 66, "a*": -2, "b*": 2, "C*": 2}, "sunlight_absorbed_by_an_opaque_piece_percent": 60, "daylight_through_a_10_nm_film_percent": 42, "width_of_hyperbolic_range_eV": 0.0, "absorption_of_a_small_sphere_in_water_um2_per_um3": {"400 to 700 nm": 17, "700 to 1350 nm": 7.8}, "mean_interband_ε2_from_800_to_2500_nm": 18}, "ground_state": {"method": "r²SCAN+rVV10", "program": "dft", "energy_above_hull_meV_per_atom": 2, "magnetic_order": "none"}, "notes_on_the_results": {"notes": ["The free electrons' plasma energy is 1.56 eV (1.5 across c and 1.6 along c). The mean ε₁ first rises through zero at 0.26 eV, but with an ε₂ of 44 that is too damped to count as a plasmon. The lowest zero that is sharp, or has little loss, is the plasmon at 10.85 eV.", "Up to 8 eV, the mean ε₂ of the transitions between bands has a local peak of 9.3 at 5.2 eV. It is already over 1 at 0.3 eV, the lowest energy that is looked at, so no onset is given. A clear window, in which it stays under 1 just above the plasmon, is looked for only where the plasmon lies under 5 eV.", "At 633 nm, depending on the polarisation, it reflects 37% across c and 29% along c, a contrast of 7 points by the unrounded values.", "The absorption of a small sphere of it in water has no strong, clear peak between 0.5 and 5 eV, but rises to 41 μm² per μm³ by 5 eV. The sphere's plasmon needs ε₁ near −3.5 and a small ε₂.", "From 5.22 eV to 5.62 eV, ε₁ is negative for one polarisation and positive for another. But to count as hyperbolic it has to be larger in size than ε₂ in both, and no such range is 0.05 eV wide. Within that stretch it comes nearest at 5.48 eV, where ε is −0.98 + 7.1i across c and 1.4 + 7.3i along c."]}, "run_times": {"this_property": ["r²SCAN+rVV10 single point with independent-particle optics (8 atoms, 245 k-points, 171 bands, k·p interpolation between the k-points): 2.1 min on 4 vCPUs (Intel Xeon)."]}}